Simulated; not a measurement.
{"formula": "ScTa5C4", "space_group": "C2/m", "property": "Bader charges", "method": {"name": "r²SCAN, with Bader's analysis of the density", "program": "our DFT code", "known_error": "In our tests on over 100 crystals, our DFT code's and VASP's mean charges of an element differed by 0.01 e in the median, and by about 0.3 e at most, in perchlorates, where our DFT code's match a calculation with all the electrons."}, "notes": ["Sites are numbered by element in the order of the structure's list, and are given only where an element's atoms differ by 0.05 e or more.", "A Bader charge is not an oxidation state: in a salt it's usually smaller, and in an alloy it also counts how the atoms share the space.", "Our own script averages the atoms' charges, and gives any maximum of the density on a bond between two like atoms of a non-metal or metalloid to those atoms.", "Electrons between the atoms, as in an electride, count as an atom's unless the density has a maximum there.", "The values leave out spin–orbit coupling."], "structure": {"cell": {"a": 13.601, "b": 3.136, "c": 6.344, "beta": 104.69}, "sites": [["Sc", "2a", 0, 0, 0], ["Ta", "2c", 0, 0, 0.5], ["Ta", "4i", 0.3316, 0, 0.675], ["Ta", "4i", 0.338, 0, 0.1552], ["C", "4i", 0.17, 0, 0.0886], ["C", "4i", 0.4949, 0, 0.7381]], "relaxed_in": "r²SCAN", "starting_structure": "a calculated one from the Alexandria database"}, "values": {"mean_charges_e": {"Sc": 1.67, "Ta": 1.28, "C": -2.01}, "charges_of_unlike_sites_e": {"Ta1": 1.36, "Ta2": 1.13, "Ta3": 1.39}, "mean_basin_volumes_Å3": {"Sc": 8.3, "Ta": 14.9, "C": 12.0}}, "ground_state": {"method": "r²SCAN", "program": "our DFT code", "energy_above_hull_meV_per_atom": 103, "magnetic_order": "none"}, "run_times": {"this_property": ["Our DFT code, r²SCAN single point with Bader charges (10 atoms, 756 k-points): 24 s on 16 vCPUs (Intel Xeon)."]}}